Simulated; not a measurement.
{"formula": "Rb3AgF7", "space_group": "P4/mbm", "property": "Bader charges", "method": {"name": "r²SCAN, with Bader's analysis of the density", "program": "our DFT code", "known_error": "In our tests on over 100 crystals, our DFT code's and VASP's mean charges of an element differed by 0.01 e in the median, and by about 0.3 e at most, in perchlorates, where our DFT code's match a calculation with all the electrons."}, "notes": ["Sites are numbered by element in the order of the structure's list, and are given only where an element's atoms differ by 0.05 e or more.", "A Bader charge is not an oxidation state: in a salt it's usually smaller, and in an alloy it also counts how the atoms share the space.", "Our own script averages the atoms' charges, and gives any maximum of the density on a bond between two like atoms of a non-metal or metalloid to those atoms.", "The remaining notes are on the crystal's structure and ground state.", "r²SCAN can choose the wrong magnetic order, or give one to a crystal that really has none."], "caution": "The crystal's structure or ground state is in some doubt; see the notes after the results.", "values": {"mean_charges_e": {"Rb": 0.92, "Ag": 1.76, "F": -0.65}, "charges_of_unlike_sites_e": {"F1": -0.87, "F2": -0.56, "F3": -0.63}, "mean_basin_volumes_Å3": {"Rb": 25.5, "Ag": 10.8, "F": 15.8}}, "structure": {"cell": {"a": 8.029, "c": 6.143}, "sites": [["Rb", "2a", 0, 0, 0], ["Rb", "4h", 0.1823, 0.6823, 0.5], ["Ag", "2d", 0, 0.5, 0], ["F", "2b", 0, 0, 0.5], ["F", "4g", 0.1672, 0.6672, 0], ["F", "8k", 0.3779, 0.8779, 0.2383]], "relaxed_in": "r²SCAN", "starting_structure": "a calculated one from the Alexandria database"}, "ground_state": {"method": "r²SCAN", "program": "our DFT code", "energy_above_hull_meV_per_atom": 12, "magnetic_order": "antiferromagnetic"}, "notes_on_the_results": {"notes": ["The remaining notes are on the crystal's structure and ground state.", "Without a U, the gap in r²SCAN of a compound with moments on an open d shell can be several times too narrow."]}, "run_times": {"this_property": ["Our DFT code, r²SCAN single point with Bader charges (44 atoms, 108 k-points, spin-polarised): 62 s on 16 vCPUs (Intel Xeon)."]}}